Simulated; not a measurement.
{"formula": "GdOI", "space_group": "P4/nmm", "property": "effective masses", "method": {"name": "r²SCAN+rVV10 without spin–orbit coupling or phonons, as the bare bands' conductivity masses, averaged over each edge's carriers at 300 K", "program": "The DFT code and BoltzTraP2 26.3.1"}, "notes": ["A carrier's mass is the harmonic mean over directions.", "The distance to the next band is the least at one k-point, among the states within 0.1 eV of the edge.", "Spin–orbit coupling on its heavy atoms can change the masses markedly.", "The moments are held in their order, which a real crystal may have lost at 300 K. Another order, even of nearly the same energy, can halve or double a heavy mass.", "Values are capped at 50 mₑ. A heavier mass is only rough, and the interpolation's noise can make it far too light.", "Coordinates of k are in the reciprocal axes of the conventional cell.", "The remaining notes are on the crystal's structure and ground state.", "The gap in r²SCAN+rVV10 is typically 20 to 30% too narrow, by our tests.", "With spin–orbit coupling a gap in r²SCAN+rVV10 is usually too narrow, so it needn't be nearer the real one than the gap without.", "r²SCAN+rVV10 can choose the wrong magnetic order, or give one to a crystal that really has none."], "caution": "Some of these results are doubtful; see the notes after them.", "values": {"electron_mass_mₑ": 4.3, "electron_masses_by_direction_mₑ": {"in the ab plane": 2.9, "along c": "over 50"}, "electron_density_of_states_mass_mₑ": 4.7, "effective_density_of_conduction_states_at_300_K_per_cm3": 2.5e+20, "conduction_bottom_at": "Γ", "distance_to_the_next_conduction_band_of_its_spin_eV": 0.08, "hole_mass_mₑ": 0.76, "hole_masses_by_direction_mₑ": {"in the ab plane": 0.57, "along c": 2.2}, "hole_density_of_states_mass_mₑ": 4.0, "effective_density_of_valence_states_at_300_K_per_cm3": 2e+20, "valence_top_at": "near k = (0.29, 0, 0)", "distance_to_the_next_valence_band_of_its_spin_eV": 0.0}, "structure": {"origin_choice": 2, "cell": {"a": 3.964, "c": 9.193}, "sites": [["Gd", "2c", 0.25, 0.25, 0.122], ["O", "2a", 0.75, 0.25, 0], ["I", "2c", 0.25, 0.25, 0.6741]], "relaxed_in": "r²SCAN+rVV10", "starting_structure": "a calculated one from the Alexandria database"}, "ground_state": {"method": "r²SCAN+rVV10", "program": "dft", "energy_above_hull_meV_per_atom": 0, "magnetic_order": "antiferromagnetic"}, "notes_on_the_results": {"notes": ["Electrons, whose edge lies at Γ: 2.90 mₑ in the ab plane and 100 along c, with a harmonic mean of 4.29. Their density-of-states mass, with all bands and valleys, is 4.65 mₑ. At the edge's own wavevector, the next band of its spin lies 0.17 eV higher. Among the states within 0.1 eV of the edge, that vertical distance falls to about 0.08 eV.", "HSE06 puts the conduction bottom at M, so the electrons' masses may differ from these.", "The remaining notes are on the crystal's structure and ground state.", "Learned potentials relaxed some other structures of this formula and put them higher, and DFT didn't calculate them, so one may still be lower."], "on_the_method": {"known_error": "We have no test on magnets or on bands as narrow as its electrons', whose masses depend strongly on the functional, and whose real carriers often hop as small polarons."}}, "run_times": {"this_property": ["r²SCAN+rVV10 single point with band energies, 2 runs (6 atoms, 256 k-points, spin-polarised): 25 s (bands at 50 k-points) and 31 s (bands at 1 k-point) on 4 vCPUs (Intel Xeon).", "r²SCAN+rVV10 single point with band energies, 5 runs (6 atoms, 256 k-points, spin-polarised): from 9 s (bands at 253 k-points) to 31 s (bands at 249 k-points) on 16 vCPUs, summing to 95 s.", "BoltzTraP2, band interpolation and Boltzmann transport (6 atoms, 24 bands, 680 irreducible k-points): 39 s on 4 vCPUs (AMD EPYC).", "Together these used 32 vCPU-minutes."]}}